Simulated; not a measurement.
{"formula": "C13H14N2O4", "space_group": "P-1", "property": "Bader charges", "method": {"name": "r²SCAN+rVV10, with Bader's analysis of the density", "program": "our DFT code", "known_error": "In our tests on over 100 crystals, our DFT code's and VASP's mean charges of an element differed by 0.01 e in the median, and by about 0.3 e at most, in perchlorates, where our DFT code's match a calculation with all the electrons."}, "notes": ["Sites are numbered by element in the order of the structure's list, and are given only where an element's atoms differ by 0.05 e or more.", "A Bader charge is not an oxidation state: in a salt it's usually smaller, and in an alloy it also counts how the atoms share the space.", "Our own script averages the atoms' charges, and gives any maximum of the density on a bond between two like atoms of a non-metal or metalloid to those atoms.", "The remaining notes are on the crystal's structure and ground state.", "In a crystal of molecules, the gap in r²SCAN+rVV10 was typically 35 to 45% narrower than by G₀W₀ in our tests."], "structure": {"cell": {"a": 5.029, "b": 11.218, "c": 12.182, "alpha": 112.54, "beta": 99.46, "gamma": 96.4}, "sites": [["C", "2i", 0.0318, 0.3323, 0.3884], ["C", "2i", 0.0318, 0.224, 0.4306], ["C", "2i", 0.0575, 0.8273, 0.8846], ["C", "2i", 0.1396, 0.6938, 0.8273], ["C", "2i", 0.1847, 0.2223, 0.8783], ["C", "2i", 0.2079, 0.6691, 0.7023], ["C", "2i", 0.2354, 0.348, 0.971], ["C", "2i", 0.289, 0.1401, 0.5564], ["C", "2i", 0.3505, 0.1315, 0.8821], ["C", "2i", 0.3806, 0.7024, 0.9224], ["C", "2i", 0.4327, 0.8278, 0.0177], ["C", "2i", 0.4437, 0.8148, 0.3503], ["C", "2i", 0.4542, 0.3864, 0.0723], ["H", "2i", 0.0348, 0.3817, 0.186], ["H", "2i", 0.0118, 0.1937, 0.8016], ["H", "2i", 0.1037, 0.4163, 0.9646], ["H", "2i", 0.1143, 0.1216, 0.5939], ["H", "2i", 0.2168, 0.9891, 0.0535], ["H", "2i", 0.2661, 0.5726, 0.6681], ["H", "2i", 0.2884, 0.0511, 0.4771], ["H", "2i", 0.2742, 0.795, 0.3902], ["H", "2i", 0.31, 0.0338, 0.8094], ["H", "2i", 0.3821, 0.743, 0.713], ["H", "2i", 0.4394, 0.5753, 0.4483], ["H", "2i", 0.411, 0.8918, 0.3186], ["H", "2i", 0.4477, 0.7263, 0.2713], ["H", "2i", 0.4929, 0.4844, 0.1449], ["O", "2i", 0.1386, 0.1359, 0.1593], ["O", "2i", 0.1523, 0.8712, 0.6078], ["O", "2i", 0.2575, 0.5216, 0.3994], ["O", "2i", 0.2572, 0.2445, 0.516], ["N", "2i", 0.2402, 0.8993, 0.9922], ["N", "2i", 0.2504, 0.421, 0.4368]], "relaxed_in": "r²SCAN+rVV10", "starting_structure": "a measured one from the Crystallography Open Database"}, "values": {"mean_charges_e": {"C": 0.35, "H": 0.13, "O": -1.1, "N": -0.99}, "charges_of_unlike_sites_e": {"C1": 0.69, "C2": 1.66, "C3": 1.51, "C4": 0.01, "C5": -0.03, "C6": 0.02, "C7": -0.04, "C8": 0.45, "C9": 0.0, "C10": -0.02, "C11": 0.36, "C12": -0.01, "C13": -0.03, "H1": 0.08, "H2": 0.04, "H3": 0.03, "H4": 0.05, "H5": 0.53, "H6": 0.06, "H7": 0.05, "H8": 0.02, "H9": 0.1, "H10": 0.09, "H11": 0.63, "H12": 0.03, "H13": 0.02, "H14": 0.05, "O1": -1.25, "O2": -1.22, "O3": -0.76, "O4": -1.15, "N1": -1.36, "N2": -0.63}, "mean_basin_volumes_Å3": {"C": 8.8, "H": 6.0, "O": 16.7, "N": 12.8}}, "ground_state": {"method": "r²SCAN+rVV10", "program": "our DFT code", "energy_above_hull_meV_per_atom": 232, "magnetic_order": "none"}, "notes_on_the_results": {"notes": ["The basins leave out 5% of the cell, where the density is under 0.001 electrons per bohr³."]}, "run_times": {"this_property": ["Our DFT code, r²SCAN+rVV10 single point with Bader charges (66 atoms, 72 k-points): 22 s on 16 vCPUs (AMD EPYC)."]}}